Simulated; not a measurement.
{"formula": "Hf2Au6Zn", "space_group": "C2/m", "property": "orbital make-up of the electronic states", "method": {"name": "r²SCAN, with Löwdin's projections of the states", "program": "our DFT code", "known_error": "In our tests on 61 crystals, our DFT code and VASP agreed within 0.05 eV on a centre and 1 point on a share nine times in ten, but another choice of orbitals often changes a share by 10 to 60% of itself, and typically moves a centre by 0.1 eV, or by 0.3 for an early metal's d and 0.7 for a metal's p."}, "notes": ["Our DFT code projects the states on free atoms' orbitals, made orthogonal by Löwdin's method, and our own script averages over energy, so counts and shares are approximate.", "A shell's centre is the mean energy of the middle 80% of its filled states, over all its element's atoms, and its marks are the means around their 10% and 90% points. Its count includes its share of the bonds, so a formally empty shell has one too.", "In our tests against measurement (in arXiv:1505.05245 and arXiv:2007.11150), r²SCAN put the d states of Zn and Cd 1.6 to 3.2 eV too high.", "Energies are from the Fermi level, and states are counted down to −12 eV, or −17 for Hf 5d and Zn 3d. A shell may have gaps between its marks, so its centre is a mean and needn't be a level. Weight in a distant band can pull a mark far out, and the centre too.", "Densities of states are of both spins, and are converged to about 5%, except beside narrow peaks and in dips. Those at the Fermi level are averaged over about 0.1 eV, so beside a steep edge they take in its tail.", "The rest of the states lies in shells that aren't named, such as most elements' outer s, or in no orbital, as between the atoms. Most metals' empty p shells aren't projected on, so their neighbours' counts and shares take in part of that weight.", "These states are calculated without spin–orbit coupling, which would split Au 5d and Hf 5d."], "values": {"filled_shells": {"Hf 5d": {"electrons_per_atom": 3.2, "centre_eV": -3.2, "lower_mark_eV": -6.9, "upper_mark_eV": -0.5}, "Au 5d": {"electrons_per_atom": 9.6, "centre_eV": -5.16, "lower_mark_eV": -6.8, "upper_mark_eV": -3.5}, "Zn 3d": {"electrons_per_atom": 10.0, "centre_eV": -7.59, "lower_mark_eV": -7.8, "upper_mark_eV": -6.6}}, "states_at_the_fermi_level_per_eV_per_atom": 0.33, "mean_states_per_eV_per_atom_in_ranges_from_the_fermi_level": {"−1.5 to 0 eV": 0.38, "−0.3 to 0 eV": 0.31, "0 to 0.3 eV": 0.28, "0 to 1.5 eV": 0.34}, "shares_at_the_fermi_level_percent": {"Hf 5d": 51, "Au 5d": 11, "the rest": 37}, "states_at_the_fermi_level_per_eV_per_atom_of_its_element": {"Hf 5d": 0.75, "Au 5d": 0.056, "Zn 3d": 0.007}}, "structure": {"cell": {"a": 4.945, "b": 15.085, "c": 4.949, "beta": 119.25}, "sites": [["Hf", "4g", 0, 0.1626, 0], ["Au", "4i", 0.3294, 0, 0.1725], ["Au", "8j", 0.1675, 0.3337, 0.3311], ["Zn", "2c", 0, 0, 0.5]], "relaxed_in": "r²SCAN", "starting_structure": "a calculated one from the Alexandria database"}, "ground_state": {"method": "r²SCAN", "program": "our DFT code", "energy_above_hull_meV_per_atom": 19, "magnetic_order": "none"}, "notes_on_the_results": {"notes": ["Within 1.5 eV of the Fermi level the density of states, per eV and atom and averaged over about 0.1 eV, is highest (0.50) at the upper end of that range. Within 1.5 eV of the Fermi level it is lowest (0.23) at +0.40 eV."]}, "run_times": {"this_property": ["Our DFT code, r²SCAN single point with density of states (9 atoms, 648 k-points, 3,840-point k-mesh for the density of states): 95 s on 16 vCPUs (AMD EPYC)."]}}